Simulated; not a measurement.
{"formula": "MgBr6", "space_group": "P-1", "property": "band gap", "method": {"name": "HSE06, without phonons or spin–orbit coupling, but for the values that name the coupling", "program": "dft", "known_error": "In our tests on 150 semiconductors to which it gave 1 to 4 eV, HSE06 missed the measured gap by 0.3 eV on average, and was up to about 1 eV too narrow in ionic ones."}, "notes": ["HSE06's band edges were sought on its k-mesh, at points where the ground state's bands lie at or near their edges, and where its own levels pointed to a narrower gap. So a place that symmetry doesn't fix is usually taken from those bands, and is only rough.", "In our tests on 16 gaps under 4 eV, HSE06 with the coupling was 0.2 eV narrower than measured on average, and it can be 1 eV narrower in an ionic crystal.", "Coordinates of k are in the reciprocal axes of the conventional cell."], "values": {"band_gap_eV": 2.52, "gap_type": "indirect", "valence_top_at": "near k = (0.19, −0.17, 0.04)", "conduction_bottom_at": "zone-boundary point k = (0.5, −0.5, 0)", "least_direct_gap_eV": 2.63, "least_direct_gap_at": "near k = (0.24, −0.24, 0.27)", "band_gap_with_spin_orbit_eV": 2.43}, "structure": {"cell": {"a": 3.886, "b": 7.37, "c": 7.807, "alpha": 108.86, "beta": 95.16, "gamma": 97.63}, "sites": [["Mg", "1a", 0, 0, 0], ["Br", "2i", 0.1394, 0.7557, 0.4431], ["Br", "2i", 0.1608, 0.2787, 0.8494], ["Br", "2i", 0.4225, 0.7813, 0.7972]], "relaxed_in": "r²SCAN+rVV10", "starting_structure": "a calculated one from the Open Quantum Materials Database"}, "ground_state": {"method": "r²SCAN+rVV10", "program": "dft", "energy_above_hull_meV_per_atom": 56, "band_gap_eV": 1.65, "magnetic_order": "none"}, "notes_on_the_results": {"notes": ["The gap with spin–orbit coupling is HSE06's, less the 0.09 eV that the coupling takes from the gap in r²SCAN on this structure."]}, "run_times": {"this_property": ["HSE06 single point with band energies (7 atoms, 54 k-points, bands at 8 k-points): 21 s on 16 vCPUs (Intel Xeon).", "r²SCAN single point, 2 runs (7 atoms): 7 s (54 k-points) and 16 s (200 k-points) on 4 vCPUs (Intel Xeon).", "r²SCAN single point with band energies (7 atoms, 54 k-points, bands at 200 k-points): 3 s on 16 vCPUs (AMD EPYC).", "r²SCAN single point with band energies, 3 runs (7 atoms, 54 k-points): from 7 s (bands at 15 k-points) to 10 s (bands at 52 k-points) on 4 vCPUs (Intel Xeon), summing to 25 s.", "r²SCAN+SOC single point with band energies (7 atoms, 54 k-points, with a search for the band edges over many further k-points): 15 s on 16 vCPUs (AMD EPYC).", "Together these used 14 vCPU-minutes.", "Of these, the runs added for a study of the band edges with spin–orbit coupling (methods run: r²SCAN, r²SCAN+SOC) used 8.0 vCPU-minutes.", "A calculation may also rest on runs that weren't added for it."]}}